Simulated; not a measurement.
{"subject": "Diffusion of one Y adatom on bare WC(0001), ending in W", "series": ["Adatoms on bare WC(0001), ending in W, in which the adatom changes", "Y adatoms on bare faces of compounds and semiconductors, in which the substrate changes"], "substrate": "The cell has W₄₈C₃₆ and one adatom, in 10.07 × 10.07 Å at 120°, and is 24.0 Å high. The slab was cut from the bulk crystal, with 7 atomic layers, and W outermost on both sides. The lowest 3 are held at the bulk's places. Its lattice constants are r²SCAN+rVV10's. The clean slab was relaxed in each semilocal method, also from one random shake, which found nothing lower by over 0.02 eV.", "method": {"r²SCAN+rVV10": "Plane-wave PAW in the DFT code, with a cutoff of 450 eV (the middle of a smooth one), 3 × 3 k-points centred on Γ, Gaussian smearing of 0.15 eV extrapolated to zero, and a dipole correction. Spin is collinear, with a free moment. Each site and saddle is converged to 0.03 eV/Å on DFT's own forces, and each saddle's DFT curvature along its path is negative or nearly zero, unless a doubt says otherwise. Forces had an SCF tolerance of 1e-6 eV an atom, which is looser than the default. Each energy had the default, and the program's search for lower electronic states.", "rev-vdW-DF2": "Converged in the same way in the same cell, with a cutoff of 420 eV. Its points began at r²SCAN+rVV10's, and it had no search of its own for other sites or paths.", "RPBE": "Converged in the same way in the same cell, with a cutoff of 420 eV. Its points began at r²SCAN+rVV10's, and it had no search of its own for other sites or paths.", "search": "The learned potential PET-MAD-S v1.6.0, corrected to this case's 28 r²SCAN+rVV10 points, proposed the structures. From 6 unlike places it found 2 sites and traced 2 paths between sites. Exchange with the surface's atoms isn't covered. Every energy here is DFT's, but which sites a saddle joins, and the stability of each point in other directions, rest on that corrected potential.", "left_out": "The energies have no zero-point or thermal part, and no spin–orbit coupling. The cell is neutral, and the surface has no defects but those named."}, "known_errors": ["Against 87 measured barriers on flat faces, mostly of metals, r²SCAN+rVV10's median error is 26% (0.08 eV), more often too high than too low, which misses our mark of 20%. Between cases that share an adatom or a substrate and differ by over 0.1 eV, it has the right order in 169 of 186 pairs, with a mean error of 47% of the mean difference. The measurements have errors too, and those of different laboratories sometimes differ severalfold. Only 9 of them aren't on metals (Ge(001), Si(001), TiO2(110), graphene), and there the median error is 31% (0.09 eV), or 26% in PBEsol.", "Against 26 measured adsorption energies of metal atoms, nearly all on metals, r²SCAN+rVV10's median error is 26% (0.53 eV; always guessing the measured median gives 15%), and it binds too strongly in 21. That misses our mark of 10%.", "A harder search from other starts, begun on another potential, was made for 19 random cases of this sort (4 slower ones, on the less symmetric faces above all, had not ended, and may do worse). It changed 1 of 18 barriers by over 0.03 eV (+0.12 eV), and 3 more had a value in only one of the searches. Rearranged structures are only met by chance, and it met one over 0.1 eV below the usual search's lowest in 4 of those cases. In one its lowest site was 0.1 eV (3%) lower.", "Thicker or wider slabs of this sort weren't tried with an adatom."], "meanings": "An adsorption energy is from the clean slab and the free atom, and is negative where the atom binds. A barrier for hopping is the highest saddle on the lowest route that was found from the adatom's lowest site to a copy of it, less that site's energy. A structure counts as rearranged, and not as a site, if an atom of the slab has left its place, or if the adatom lies over 2 Å below where it would touch the slab from above (by covalent radii).", "energies_eV": {"barrier for hopping, in the easiest direction": {"r²SCAN+rVV10": 0.144, "rev-vdW-DF2": 0.055, "RPBE": 0.063}, "adsorption energy": {"r²SCAN+rVV10": -4.988, "rev-vdW-DF2": -4.545, "RPBE": -4.02}}, "agreement_between_methods": ["The barrier for hopping spans 0.089 eV among these 3 methods, or 102% of their mean size.", "The adsorption energy spans 0.968 eV among these 3 methods, or 21% of their mean size.", "They agree on the sign of each energy that more than one of them gives."], "rates_per_second": {"about": "At 25, 100, 250 and 400 °C, for crossing one copy of that saddle from the site that its barrier counts from, by transition-state theory with no tunnelling or recrossing. Every method takes r²SCAN+rVV10's prefactors, which treat the adatom alone, on a held slab, as a quantum harmonic oscillator. The prefactors haven't been checked against measurements, and an error of 0.1 eV in a barrier changes a rate 49-fold at 25 °C and 5.6-fold at 400 °C.", "hopping, in the easiest direction": {"prefactor": "2.4e12, 2.4e12, 2.4e12, 2.4e12 (from vibrations of 2.0, 2.0 and 5.7 THz at the site, and 1.8 and 5.6 THz across the saddle)", "note": "The barrier is under 3 kT from 25 °C in rev-vdW-DF2 and RPBE, and from 400 °C in r²SCAN+rVV10. The motion is then no longer by separate hops, and the rate is only a scale.", "r²SCAN+rVV10": "8.9e9, 2.7e10, 9.8e10, 2.0e11", "rev-vdW-DF2": "2.8e11, 4.3e11, 7.1e11, 9.3e11", "RPBE": "2.1e11, 3.4e11, 5.9e11, 8.1e11", "fastest_over_slowest": "32, 16, 7.2, 4.6"}}, "routes_in_r²SCAN+rVV10": {"barrier for hopping, in the easiest direction": "Routes of this height span the whole plane. On the corrected potential one of them has 2 moves, of 1.7 and 1.6 Å, and advances by (-2.5, -1.5) Å."}, "sites_and_saddles_in_r²SCAN+rVV10": {"lowest site": {"nearest_neighbours_A": "3 W at 2.91", "height_over_the_clean_slab's_outermost_atom_A": 2.34, "most_displaced_atom_of_the_slab": "W, by 0.05 Å", "adatom's_Bader_charge_e": 1.2, "adatom's_Hirshfeld_moment_muB": 0.84, "cell's_moment_muB": 1.97, "change_in_the_work_function_eV": -1.98, "atoms_around_the_adatom_A": "Y 0.00 0.00 0.00; W -0.87 -1.50 -2.34; W -0.86 1.50 -2.34; W 1.73 0.00 -2.34; C -1.67 0.00 -3.69; C 0.84 -1.45 -3.69; C 0.84 1.45 -3.69; W -3.36 0.00 -2.33; W 1.68 2.91 -2.33; W 1.68 -2.91 -2.33"}, "saddle of the hop": {"energy_over_the_lowest_site_eV": 0.144, "nearest_neighbours_A": "2 W at 2.83, 1 W at 3.33", "height_over_the_clean_slab's_outermost_atom_A": 2.39, "most_displaced_atom_of_the_slab": "W, by 0.05 Å", "adatom's_Bader_charge_e": 1.21, "adatom's_Hirshfeld_moment_muB": 0.67, "cell's_moment_muB": 1.44, "change_in_the_work_function_eV": -2.1, "adatom's_rough_share_of_the_motion_along_the_path": 0.97, "atoms_around_the_adatom_A": "Y 0.00 0.00 0.00; W 0.20 -1.50 -2.39; W 0.20 1.50 -2.39; W -2.33 0.00 -2.38; W 2.71 0.00 -2.38; C -0.64 0.00 -3.73"}, "other site 1": {"energy_over_the_lowest_site_eV": 0.029, "nearest_neighbours_A": "3 W at 2.93", "height_over_the_clean_slab's_outermost_atom_A": 2.37, "most_displaced_atom_of_the_slab": "W, by 0.04 Å", "adatom's_Bader_charge_e": 1.21, "adatom's_Hirshfeld_moment_muB": 0.83, "cell's_moment_muB": 1.91, "change_in_the_work_function_eV": -1.99, "atoms_around_the_adatom_A": "Y 0.00 0.00 0.00; W 0.86 1.49 -2.37; W 0.86 -1.49 -2.37; W -1.72 0.00 -2.37; C 0.00 0.00 -3.70; W 3.35 0.00 -2.37; W -1.67 2.90 -2.37; W -1.67 -2.90 -2.37"}}, "clean_surface": {"work_function_eV": {"r²SCAN+rVV10": 5.18, "rev-vdW-DF2": 5.11, "RPBE": 4.81}, "top_layer's_d_band_centre_from_the_Fermi_level_eV": {"r²SCAN+rVV10": {"W": 0.45}}}, "free_atom": {"moment_muB": {"r²SCAN+rVV10": 1.0, "rev-vdW-DF2": 1.0, "RPBE": 1.0}}, "run_times": ["r²SCAN+rVV10 relaxation of a clean slab (84 atoms): 477 s on 16 vCPUs (Intel Xeon).", "search for sites and paths on the learned potential PET-MAD-S v1.6.0 (85 atoms): 71 s on 8 vCPUs (Intel Xeon).", "r²SCAN+rVV10 single points that steer the search in the DFT code, 3 runs (85 atoms): 11 to 20 s each on one H100.", "search for sites and paths on the learned potential PET-MAD-S v1.6.0, corrected to the DFT points so far, 2 runs (85 atoms): 150 to 172 s each on 8 vCPUs (Intel Xeon).", "r²SCAN+rVV10 points that settle a minimum, and its search for lower states, in the DFT code, 2 runs (85 atoms): 59 to 104 s each on one H100.", "r²SCAN+rVV10 points that settle a saddle, and its search for lower states, in the DFT code (85 atoms): 101 s on one H100.", "r²SCAN+rVV10 single point of a clean slab, with the search for lower states, in the DFT code (84 atoms): 567 s on 16 vCPUs (AMD EPYC).", "r²SCAN+rVV10 states of a free atom in the DFT code (1 atoms): 132 s on 8 vCPUs (Intel Xeon).", "r²SCAN+rVV10 single points for the adatom's vibrations in the DFT code, 2 runs (85 atoms): 28 to 52 s each on one H100.", "rev-vdW-DF2 relaxation of a clean slab, 2 runs (84 atoms): 36 to 369 s each on 16 vCPUs (AMD EPYC).", "rev-vdW-DF2 single point of a clean slab, with the search for lower states, in the DFT code (84 atoms): 295 s on 16 vCPUs (AMD EPYC).", "rev-vdW-DF2 states of a free atom in the DFT code (1 atoms): 65 s on 8 vCPUs (Intel Xeon).", "rev-vdW-DF2 points that settle a minimum, and its search for lower states, in the DFT code, 2 runs (85 atoms): 28 to 85 s each on one H100.", "rev-vdW-DF2 points that settle a saddle, and its search for lower states, in the DFT code (85 atoms): 42 s on one H100.", "RPBE relaxation of a clean slab, 2 runs (84 atoms): 22 to 275 s each on 16 vCPUs (AMD EPYC).", "RPBE single point of a clean slab, with the search for lower states, in the DFT code (84 atoms): 259 s on 16 vCPUs (AMD EPYC).", "RPBE states of a free atom in the DFT code (1 atoms): 20 s on 8 vCPUs (AMD EPYC).", "RPBE points that settle a minimum, and its search for lower states, in the DFT code, 2 runs (85 atoms): 26 to 75 s each on one H100.", "RPBE points that settle a saddle, and its search for lower states, in the DFT code (85 atoms): 73 s on one H100."]}